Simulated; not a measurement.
{"formula": "TiZn7", "space_group": "R-3m", "property": "relaxed structure and formation energy", "method": {"name": "r²SCAN", "program": "dft", "known_error": "On alloys and other crystals with few anions or none in our tests, it missed measured formation enthalpies by 0.05 eV per atom and volumes by 1.5% on average. Its competing phases and elements may have used any of our builds. Put on one zero, their energies agreed within 0.13 meV per atom in nine of ten, but about one magnetic run in fifty ended in another state."}, "notes": ["A learned potential took the relaxation's first steps, and DFT finished it. No distortion of lower symmetry was looked for, except any that an order of spins or orbitals brings, so the crystal may be unstable against one.", "The hull is built from a list of measured and predicted phases of these elements, in the same method. Most of those were relaxed by a learned potential and then loosely by DFT, which in a few left the potential's cell as it was.", "In our tests the cohesive energies of 22 transition metals missed by 0.4 eV per atom on average, and a compound carries its elements' errors in proportion.", "The states at the Fermi level are averaged over about 0.1 eV.", "A label such as Zn1 counts that element's sites, in the structure's order.", "The formation energy is relative to ω-Ti (lower in r²SCAN than its usual form) and hcp Zn.", "Our list of phases has no other structure of this formula, so none was compared."], "structure": {"cell": {"a": 4.218, "c": 22.605}, "sites": [["Ti", "3a", 0, 0, 0], ["Zn", "3b", 0, 0, 0.5], ["Zn", "6c", 0, 0, 0.1241], ["Zn", "6c", 0, 0, 0.26], ["Zn", "6c", 0, 0, 0.384]], "relaxed_in": "r²SCAN", "before_relaxation": {"source": "a calculated one from the Alexandria database", "space_group": "R-3m", "cell": {"a": 4.292, "c": 22.785}, "sites": [["Ti", "3a", 0, 0, 0], ["Zn", "3b", 0, 0, 0.5], ["Zn", "6c", 0, 0, 0.124], ["Zn", "6c", 0, 0, 0.2609], ["Zn", "6c", 0, 0, 0.3823]]}}, "values": {"formation_energy_eV_per_atom": -0.056, "energy_above_hull_meV_per_atom": 71, "cohesive_energy_eV_per_atom": 1.93, "band_gap_eV": 0.0, "states_at_fermi_level_per_eV_per_atom": 0.39, "unenhanced_sommerfeld_coefficient_mJ_per_K2_per_mol_of_atoms": 0.92, "density_g_per_cm3": 7.23, "volume_Å3_per_atom": 14.52, "magnetic_order": "none", "dimensions_of_bonding": 3, "is_polar": false, "nearest_neighbours_Å": {"Zn–Zn": 2.49, "Ti–Zn": 2.69}, "neighbours": {"Ti": "14 Zn (6 at 2.69, 2 at 2.81 and 6 at 2.95 Å)", "Zn1": "8 Zn at 2.62 Å [cube]", "Zn2": "13 Zn at 2.62 to 3.10 Å and 1 Ti at 2.81 Å", "Zn3": "8 Zn at 2.49 to 3.07 Å and 3 Ti at 2.95 Å", "Zn4": "8 Zn at 2.49 to 2.95 Å and 3 Ti at 2.69 Å"}, "lowest_mixture_of_other_formulas": [{"formula": "Ti5Zn39", "space_group": "C2/m", "share_of_atoms": 0.948, "formation_energy_eV_per_atom": -0.119, "structure_is_by_analogy": true}, {"formula": "TiZn2", "space_group": "P6_3/mmc", "share_of_atoms": 0.052, "formation_energy_eV_per_atom": -0.29, "structure_is_from": "the Materials Project"}], "energy_above_that_mixture_meV_per_atom": 71}, "notes_on_the_results": {"notes": ["No lower state came from starting with parallel or opposed spins."]}, "run_times": {"relaxation_and_ground_state": ["The learned potential PET-MAD, first guess at the structure, which DFT may not use (8 atoms): 13 s on 4 vCPUs (Intel Xeon).", "r²SCAN single point, 8 runs: from 4 s (8 atoms, 338 k-points, light settings) to 23 s (16 atoms, 169 k-points, spin-polarised, light settings) on 4 vCPUs, summing to 92 s.", "r²SCAN single point, 2 runs (16 atoms, 196 k-points, spin-polarised, light settings): 7 to 26 s each on 16 vCPUs.", "r²SCAN relaxation (8 atoms, 392 k-points, 6 steps): 6 s on 16 vCPUs (AMD EPYC).", "r²SCAN single point with band energies (8 atoms, 400 k-points, bands at 213 k-points): 9 s on 16 vCPUs (AMD EPYC).", "Together these used 20 vCPU-minutes."]}}